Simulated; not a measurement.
{"title": "Electromigration barriers: the Ti adatom on TiSi2(111)", "crystal": {"formula": "TiSi2", "structure": "C54", "space group": "Fddd (70)", "r²SCAN conventional cell's edges in Å, and its angles": [4.779, 8.228, 8.522, 90.0, 90.0, 90.0]}, "face": "An ideal cut, bare and relaxed, with no search for a reconstruction or segregation. It has Si outermost. Of this plane's 6 ideal cuts it's the lowest in r²SCAN, at the exact composition. Of the 5 densest lattice planes that were compared, this has the lowest r²SCAN surface energy, as the mean of a cut's two sides. Those cuts are all between whole layers. A face with only part of its top layer wasn't among them, and can be lower.", "method": "Plane-wave PAW DFT, in a periodic slab of 90 atoms, 8.4 Å thick, with its lowest layers held, about 15 Å of vacuum and a dipole correction, at the perfect crystal's lattice at 0 K, with no spin–orbit coupling or zero-point energy. The learned potential PET-MAD proposed the starting structures, and gives none of the values. Structures and vibrations are r²SCAN's, without spin, with 0.25 eV of Gaussian smearing and k-points about 0.22 Å⁻¹ apart. Energies are single points on an interpolated mesh that is twice as fine, extrapolated from 0.15 eV of smearing to none, each with a search for lower electronic and magnetic states at 0.27 Å⁻¹. PBEsol and RPBE take those structures, scaled to their own volumes of the crystal. The smooth cutoff's middle is 360 eV in r²SCAN and 360 eV in the others. The vibrations of the saddle of hop 4, the saddle of hop 6, the saddle of hop 7, the saddle of hop 8 and the saddle of hop 9 were run separately, in 28 minutes on an H100, and aren't among its listed runs.", "lab_check": "This method missed its lab check. The main method differed from 11 measured barriers of a metal's own adatom, on faces of Al, Cu, Ir, Rh and W, by 22% on average (9 too high), and gave no value for 1 more. Our limit for passing is 20%. Vacancies, formation energies and compounds' faces are unchecked.", "our_tests": "In r²SCAN, on pure metals, larger slabs moved 47 defects' easiest barriers on average by 5% of their mean size (0.29 eV at most, and 8 by over 10%), their formation energies by 10% (0.22 eV, and 22), and 39 activation energies by 4% (0.28 eV, and 7). Denser k-points moved barriers and activation energies by under 1% on average, and δD's prefactor by up to twofold. Compounds' faces weren't tested so. A search can miss a lower form or route. ", "about": "As this defect travels it carries 1 Ti atom with it. A migration barrier is the highest saddle of the lowest route found on which the defect advances without end, over the lowest form that has the same atoms, which needn't lie on that route. How much it carries depends on its number too, so the activation energy adds its formation energy, with atoms taken from or given to the bulk. That is an effective energy at 300 °C, with the chemical potentials that the bulk's single defects set at the exact composition. δD is its number per area in equilibrium, with its vibrations' entropy, times its diffusion coefficient and an atom's volume, on a terrace with no steps or thermal expansion. Neither δD nor the activation energy is given where it forms for under 0.15 eV in this slab, since a face with so cheap a defect wouldn't stay as it was cut. Rates are from classical harmonic transition-state theory, with the forms in equilibrium with each other, and are poor for barriers under about 0.15 eV. All methods use r²SCAN's vibrations of all the free atoms, in which any mode under 1.0 THz counts as that, but for a saddle's unstable one. Diffusion is that of a walk on the listed hops. A hop with no prefactor of its own takes that of r²SCAN's limiting one, and a form with no vibrations of its own takes the entropy of r²SCAN's lowest. The walk's count of parallel paths can be threefold off. The temperatures stand for a working chip, an accelerated test and the hottest step in making its wiring, at zero pressure. The current's force isn't calculated here. Lengths are in Å, volumes in Å³, charges in e and moments in μB. Bader charges are rough, and are left out where the program found their basins unstable.", "search": {"about": "The potential tried the extra atom's hops, alone and in exchange with a neighbour. The defect could have at most two further misplaced atoms or empty sites, within about 5 Å, and no deeper than 1.6 Å. It sought no saddle over 7 eV. r²SCAN screened the likely hops by single points, and refined the lowest routes by climbing-image elastic bands.", "on the potential": {"forms": 12, "elastic bands": 106}, "in r²SCAN": {"single points": 23, "relaxations": 9, "elastic bands": 12}}, "supercell": [[7.1574, 9.4709, 0.0], [-7.1147, 9.4709, 0.0], [0.0, 0.0, 24.0]], "top layers of the clean face, in r²SCAN": {"Si": {"mean Bader charge": -0.64}, "Ti": {"mean Bader charge": 1.26}}, "forms, with energies over each method's lowest": [{"form": 1, "energy, eV": {"r²SCAN": 0.0, "PBEsol": 0.0, "RPBE": 0.0}, "in r²SCAN": {"parts": [{"part": "Ti adatom", "height over the top": 0.64, "straight beneath": "Ti, 2.5 down", "neighbours": {"Ti": "1 at 2.54", "Si": "2 at 2.54, 2 at 2.65"}, "Bader charge": 1.08, "moment": 0.95}], "structure": {"elements, in order": "Si24Ti12Si36Ti19", "positions": [[0.0654, 4.9144, 6.8254], [-2.3133, 6.8314, 7.7549], [-1.1799, 9.0639, 8.0337], [-0.0013, 6.2455, 8.9632], [1.2654, 9.6498, 6.8254], [-1.1133, 11.5668, 7.7549], [0.0201, 13.7993, 8.0337], [1.1987, 10.9809, 8.9632], [2.4654, 14.3853, 6.8254], [0.0867, 16.3023, 7.7549], [-5.9373, 9.0639, 8.0337], [2.3987, 15.7164, 8.9632], [-3.492, 9.6498, 6.8254], [1.244, 2.0959, 7.7549], [2.3774, 4.3284, 8.0337], [-3.5587, 10.9809, 8.9632], [-2.292, 14.3853, 6.8254], [2.444, 6.8314, 7.7549], [3.5774, 9.0639, 8.0337], [-2.3587, 15.7164, 8.9632], [6.0227, 9.6498, 6.8254], [3.644, 11.5668, 7.7549], [-2.3799, 4.3284, 8.0337], [5.956, 10.9809, 8.9632], [0.0427, 7.4399, 6.5], [1.2214, 8.4554, 9.2886], [1.2427, 12.1753, 6.5], [2.4214, 13.1908, 9.2886], [-4.7147, 7.4399, 6.5], [-3.536, 8.4554, 9.2886], [-3.5147, 12.1753, 6.5], [-2.336, 13.1908, 9.2886], [4.8, 7.4399, 6.5], [5.9787, 8.4554, 9.2886], [-1.1573, 2.7044, 6.5], [0.0214, 3.7199, 9.2886], [-1.1435, 7.8371, 10.4693], [0.038, 5.0578, 11.501], [1.1696, 7.2813, 11.7552], [-1.2093, 9.1737, 12.4907], [1.1352, 6.172, 14.2112], [-1.1077, 9.0254, 14.818], [0.0574, 12.5759, 10.4713], [1.2404, 9.7988, 11.5032], [2.3713, 12.0132, 11.7758], [0.0184, 13.9114, 12.5248], [2.3392, 10.9196, 14.2311], [0.0764, 13.7328, 14.8761], [1.2566, 17.3111, 10.4626], [2.444, 14.5269, 11.5063], [-3.5799, 7.2692, 11.7747], [-5.9724, 9.156, 12.5067], [-3.6155, 6.1881, 14.2467], [-5.8696, 8.9815, 14.894], [-4.7004, 12.5893, 10.4592], [-3.493, 9.7672, 11.4871], [-2.3928, 12.0108, 11.7795], [2.3698, 4.4751, 12.5213], [-2.4883, 10.949, 14.4265], [2.4415, 4.316, 14.9198], [3.6125, 7.842, 10.4707], [-2.308, 14.5243, 11.5015], [-1.1778, 16.7425, 11.7644], [3.5581, 9.1905, 12.5242], [-1.2091, 15.6355, 14.2242], [3.6496, 9.0319, 14.8767], [4.8094, 12.5738, 10.4703], [5.9755, 9.7965, 11.5004], [-0.0615, 2.5493, 11.7729], [-2.3853, 4.4422, 12.5192], [-0.0243, 1.4492, 14.3956], [-2.3021, 4.2891, 14.8654], [-2.3791, 5.6466, 10.2079], [-1.1895, 6.6791, 13.1478], [1.2063, 8.6331, 13.8983], [-1.177, 10.3892, 10.2057], [-0.0115, 11.3971, 13.1762], [2.407, 13.3768, 13.9168], [0.0205, 15.1188, 10.2076], [1.2203, 16.1489, 13.1738], [-3.5477, 8.6545, 13.9081], [-5.9401, 10.3919, 10.2078], [-4.7791, 11.4109, 12.9748], [-2.3693, 13.3601, 13.9277], [2.3773, 5.6584, 10.192], [3.5822, 6.6737, 13.1788], [5.9508, 8.6319, 13.9108], [3.5712, 10.3858, 10.2067], [4.7919, 11.4021, 13.175], [0.0359, 3.881, 13.9383], [2.3549, 1.8393, 15.5078]]}}}, {"form": 2, "energy, eV": {"r²SCAN": 1.02, "PBEsol": 0.81, "RPBE": 0.84}, "in r²SCAN": {"parts": [{"part": "Ti on Si's site", "site's depth under the top": 0.0, "moment": 0.82}, {"part": "Si adatom", "height over the top": 0.71, "straight beneath": "no atom", "neighbours": {"Si": "1 at 2.37, 1 at 2.40, 1 at 2.63", "Ti": "1 at 2.53, 1 at 2.72, 1 at 2.77"}}], "the parts' distances from each other, from an antisite's lattice site": [3.3], "other atoms far off any site, with that distance": [["Ti", 0.79]]}}, {"form": 3, "energy, eV": {"r²SCAN": 1.04, "PBEsol": 0.95, "RPBE": 0.86}, "in r²SCAN": {"parts": [{"part": "Ti on Si's site", "site's depth under the top": 0.0, "moment": 0.65}, {"part": "Si adatom", "height over the top": 0.78, "straight beneath": "Si, 7.9 down", "neighbours": {"Si": "1 at 2.31, 1 at 2.46", "Ti": "1 at 2.49, 1 at 2.64, 1 at 2.76"}}], "the parts' distances from each other, from an antisite's lattice site": [2.25], "other atoms far off any site, with that distance": [["Si", 0.61]]}}, {"form": 4, "energy, eV": {"r²SCAN": 1.57, "PBEsol": 1.6, "RPBE": 1.44}, "in r²SCAN": {"parts": [{"part": "Ti adatom", "height over the top": 1.24, "straight beneath": "Ti, 6.8 down", "neighbours": {"Ti": "1 at 2.42", "Si": "1 at 2.52, 1 at 2.57, 1 at 2.75"}, "moment": 1.46}]}}, {"form": 5, "energy, eV": {"r²SCAN": 1.58, "PBEsol": 1.63, "RPBE": 1.43}, "in r²SCAN": {"parts": [{"part": "Ti on Si's site", "site's depth under the top": 0.0}, {"part": "Si adatom", "height over the top": 1.38, "straight beneath": "no atom", "neighbours": {"Si": "1 at 2.40, 1 at 2.46", "Ti": "1 at 2.58, 1 at 2.63"}}], "the parts' distances from each other, from an antisite's lattice site": [3.3], "other atoms far off any site, with that distance": [["Ti", 0.74]]}}, {"form": 6, "energy, eV": {"r²SCAN": 1.6, "PBEsol": 1.51, "RPBE": 1.33}, "in r²SCAN": {"parts": [{"part": "Ti on Si's site", "site's depth under the top": 0.0, "moment": 0.45}, {"part": "Si adatom", "height over the top": 0.93, "straight beneath": "Ti, 9.3 down", "neighbours": {"Si": "1 at 2.32, 1 at 2.41", "Ti": "1 at 2.38, 1 at 2.58"}}], "the parts' distances from each other, from an antisite's lattice site": [2.46], "other atoms far off any site, with that distance": [["Si", 1.5], ["Ti", 1.07]]}}], "hops, with energies likewise": [{"hop": 1, "from form": 1, "to form": 3, "moves": ["Ti goes 2.29 Å, from off the sites to Si's site", "Si goes 2.24 Å, from Si's site to off the sites"], "saddle, eV": {"r²SCAN": 1.55, "PBEsol": 1.29, "RPBE": 1.31}}, {"hop": 2, "from form": 2, "to form": 1, "moves": ["Ti goes 3.33 Å, from Si's site to off the sites", "Si goes 3.29 Å, from off the sites to Si's site"], "saddle, eV": {"r²SCAN": 1.59, "PBEsol": 1.47, "RPBE": 1.39}}, {"hop": 3, "from form": 6, "to form": 2, "moves": ["Si goes 1.87 Å", "Si goes 1.84 Å, from off the sites to Si's site"], "saddle, eV": {"r²SCAN": 1.69, "PBEsol": 1.55, "RPBE": 1.42}}, {"hop": 4, "from form": 4, "to form": 1, "moves": ["Ti goes 3.42 Å"], "saddle, eV": {"r²SCAN": 1.6, "PBEsol": 1.61, "RPBE": 1.48}, "r²SCAN Vineyard prefactor from form 1, THz": 40.0}, {"hop": 5, "from form": 4, "to form": 1, "moves": ["Ti goes 2.84 Å"], "saddle, eV": {"r²SCAN": 1.67, "PBEsol": 1.68, "RPBE": 1.55}, "r²SCAN Vineyard prefactor from form 1, THz": 13.0}, {"hop": 6, "from form": 5, "to form": 1, "moves": ["Si goes 3.3 Å, from off the sites to Si's site", "Ti goes 2.03 Å, from Si's site to off the sites"], "saddle, eV": {"r²SCAN": 1.76, "PBEsol": 1.79, "RPBE": 1.59}, "r²SCAN Vineyard prefactor from form 1, THz": 20.0}, {"hop": 7, "from form": 3, "to form": 5, "moves": ["Si goes 2.07 Å"], "saddle, eV": {"r²SCAN": 1.84, "PBEsol": 1.78, "RPBE": 1.61}, "r²SCAN Vineyard prefactor from form 1, THz": 18.0}, {"hop": 8, "from form": 1, "to form": 6, "moves": ["Si goes 2.49 Å, from Si's site to off the sites", "Ti goes 1.85 Å", "Si goes 1.5 Å, from Si's site to off the sites"], "saddle, eV": {"r²SCAN": 1.9, "PBEsol": 1.83, "RPBE": 1.62}, "r²SCAN Vineyard prefactor from form 1, THz": 2.1}, {"hop": 9, "from form": 4, "to form": 1, "moves": ["Ti goes 3.08 Å"], "saddle, eV": {"r²SCAN": 1.74, "PBEsol": 1.77, "RPBE": 1.64}, "r²SCAN Vineyard prefactor from form 1, THz": 9.6}], "directions": {"along [-110]": {"note": "In r²SCAN the lowest routes run no nearer than 53° to this direction, and count by their component. To go straight that way takes a higher hop.", "the hops in one period of r²SCAN's route, each in some orientation and sense": [5, 4], "limiting hop": {"r²SCAN": 5, "PBEsol": 5, "RPBE": 5}, "migration barrier, eV": {"r²SCAN": 1.67, "PBEsol": 1.68, "RPBE": 1.55, "spread": "0.14 eV, or 8% of their mean size"}, "activation energy, with its formation, eV": {"r²SCAN": 2.83, "PBEsol": 3.02, "RPBE": 2.8, "spread": "0.23 eV, or 8% of their mean size"}, "rates": {"r²SCAN unstable mode, i THz": 2.3, "r²SCAN Vineyard prefactor from form 1, in the fixed cell, THz": 13.0, "log10 of the passages over one such saddle each way, per second, over the number of defects in the lowest form": {"100 °C": {"r²SCAN": -9.5, "PBEsol": -9.6, "RPBE": -7.8, "spread": 1.8}, "300 °C": {"r²SCAN": -1.6, "PBEsol": -1.7, "RPBE": -0.5, "spread": 1.2}, "400 °C": {"r²SCAN": 0.6, "PBEsol": 0.5, "RPBE": 1.5, "spread": 1.0}}}, "log10 of the defect's own diffusion coefficient at 300 °C, in cm²/s": {"r²SCAN": -16.5, "PBEsol": -16.6, "RPBE": -15.4}, "log10 of δD, in cm³/s": {"100 °C": {"r²SCAN": -48.2, "PBEsol": -50.5, "RPBE": -47.6, "spread": 2.9}, "300 °C": {"r²SCAN": -34.9, "PBEsol": -36.3, "RPBE": -34.4, "spread": 1.9}, "400 °C": {"r²SCAN": -31.2, "PBEsol": -32.3, "RPBE": -30.8, "spread": 1.5}}, "limiting saddle, in r²SCAN": {"moving atoms": [{"element": "Ti", "off the straight line": 0.38, "neighbours": {"Si": "1 at 2.45, 1 at 2.48", "Ti": "1 at 2.51"}, "Bader charge": 0.94, "moment": 1.52}], "structure": {"elements, in order": "Si24Ti12Si36Ti19", "positions": [[0.0654, 4.9144, 6.8254], [-2.3133, 6.8314, 7.7549], [-1.1799, 9.0639, 8.0337], [-0.0013, 6.2455, 8.9632], [1.2654, 9.6498, 6.8254], [-1.1133, 11.5668, 7.7549], [0.0201, 13.7993, 8.0337], [1.1987, 10.9809, 8.9632], [2.4654, 14.3853, 6.8254], [0.0867, 16.3023, 7.7549], [-5.9373, 9.0639, 8.0337], [2.3987, 15.7164, 8.9632], [-3.492, 9.6498, 6.8254], [1.244, 2.0959, 7.7549], [2.3774, 4.3284, 8.0337], [-3.5587, 10.9809, 8.9632], [-2.292, 14.3853, 6.8254], [2.444, 6.8314, 7.7549], [3.5774, 9.0639, 8.0337], [-2.3587, 15.7164, 8.9632], [6.0227, 9.6498, 6.8254], [3.644, 11.5668, 7.7549], [-2.3799, 4.3284, 8.0337], [5.956, 10.9809, 8.9632], [0.0427, 7.4399, 6.5], [1.2214, 8.4554, 9.2886], [1.2427, 12.1753, 6.5], [2.4214, 13.1908, 9.2886], [-4.7147, 7.4399, 6.5], [-3.536, 8.4554, 9.2886], [-3.5147, 12.1753, 6.5], [-2.336, 13.1908, 9.2886], [4.8, 7.4399, 6.5], [5.9787, 8.4554, 9.2886], [-1.1573, 2.7044, 6.5], [0.0214, 3.7199, 9.2886], [-1.1456, 7.8329, 10.4652], [0.0257, 5.05, 11.5064], [1.1701, 7.2641, 11.7655], [-1.1685, 9.1512, 12.5313], [1.2037, 6.1249, 14.2432], [-1.083, 9.1545, 14.9056], [0.0546, 12.5883, 10.498], [1.2539, 9.7808, 11.5053], [2.3627, 12.0115, 11.7792], [0.0234, 13.9403, 12.6272], [2.3345, 10.8956, 14.2336], [0.0151, 13.4424, 15.078], [1.2546, 17.3155, 10.4603], [2.4371, 14.5294, 11.5034], [-3.5686, 7.2618, 11.7638], [-5.9509, 9.1756, 12.5105], [-3.6001, 6.1509, 14.2376], [-5.8634, 8.993, 14.8628], [-4.7029, 12.5851, 10.4949], [-3.52, 9.7685, 11.4906], [-2.3946, 11.9946, 11.718], [2.3442, 4.4696, 12.5712], [-2.4836, 10.8904, 14.1126], [2.5009, 4.174, 14.9411], [3.6194, 7.8353, 10.4796], [-2.3013, 14.5449, 11.4738], [-1.1672, 16.754, 11.7393], [3.5638, 9.1863, 12.5184], [-1.1241, 15.5473, 14.1865], [3.6548, 9.0059, 14.8617], [4.8121, 12.5737, 10.4831], [5.9923, 9.7921, 11.4992], [-0.0392, 2.5456, 11.77], [-2.4018, 4.4534, 12.534], [-0.0603, 1.4039, 14.2185], [-2.3148, 4.2342, 14.8778], [-2.3809, 5.642, 10.2063], [-1.1747, 6.6619, 13.1856], [1.2142, 8.6065, 13.9042], [-1.1702, 10.3758, 10.2047], [0.0074, 11.3916, 13.1653], [2.3631, 13.369, 13.934], [0.027, 15.1208, 10.1875], [1.2346, 16.1685, 13.1265], [-3.5565, 8.6055, 13.9063], [-5.9358, 10.3948, 10.2078], [-4.7819, 11.4007, 13.0922], [-2.3678, 13.3728, 13.8132], [2.3794, 5.65, 10.2038], [3.5903, 6.6833, 13.1526], [5.9647, 8.5824, 13.9018], [3.5731, 10.3866, 10.2066], [4.7674, 11.4038, 13.1666], [0.0225, 3.875, 13.9357], [5.1516, 2.8309, 16.0447]]}}}, "across [-110]": {"note": "In r²SCAN the lowest routes run no nearer than 37° to this direction, and count by their component. To go straight that way takes a higher hop.", "the hops in one period of r²SCAN's route, each in some orientation and sense": [5, 4], "limiting hop": {"r²SCAN": 5, "PBEsol": 5, "RPBE": 5}, "energies and rates": "the same as along [-110]", "log10 of the defect's own diffusion coefficient at 300 °C, in cm²/s": {"r²SCAN": -16.2, "PBEsol": -16.3, "RPBE": -15.0}, "log10 of δD, in cm³/s": {"100 °C": {"r²SCAN": -47.9, "PBEsol": -50.2, "RPBE": -47.3, "spread": 2.9}, "300 °C": {"r²SCAN": -34.5, "PBEsol": -35.9, "RPBE": -34.0, "spread": 1.9}, "400 °C": {"r²SCAN": -30.8, "PBEsol": -32.0, "RPBE": -30.4, "spread": 1.6}}}}, "for reference, copper's adatom on (111), calculated alike": {"migration barrier, eV": {"r²SCAN": 0.05, "PBEsol": 0.05, "RPBE": 0.05}, "activation energy, with its formation, eV": {"r²SCAN": 0.94, "PBEsol": 0.99, "RPBE": 0.75}}, "doubts": ["Some of these results are doubtful; see the notes after them."], "notes_on_the_results": {"doubts": ["The search found other magnetic states, lower by up to 0.25 eV in r²SCAN, 0.05 eV in PBEsol and 0.08 eV in RPBE. Their energies are used, but their structures weren't relaxed again. r²SCAN tends to overstate metals' magnetism.", "We chose this cut among ideal ones. "]}, "run_times": ["r²SCAN relaxation of the crystal, and its stresses in each functional, in the DFT code (6 atoms): 114 s on 16 vCPUs (AMD EPYC).", "r²SCAN relaxation of the clean face in the DFT code (15 atoms): 16 s on 16 vCPUs (AMD EPYC).", "r²SCAN relaxation (90 atoms): 27 s on 16 vCPUs (AMD EPYC).", "r²SCAN single point, with a search for lower electronic states, in the DFT code (90 atoms): 370 s on 16 vCPUs (AMD EPYC).", "PBEsol single point, with a search for lower electronic states, in the DFT code, 14 runs (90 to 91 atoms): 13 to 28 s each on one H200.", "RPBE single point, with a search for lower electronic states, in the DFT code, 15 runs (90 to 91 atoms): 14 to 26 s each on one H200.", "r²SCAN vibrations in the DFT code, 3 runs (90 to 91 atoms): 56 to 289 s each on one H200.", "search for forms and paths on a learned potential (91 atoms): 1,216 s on 16 vCPUs (AMD EPYC).", "r²SCAN single points on proposed structures in the DFT code, 4 runs (91 atoms): 15 to 21 s each on one H200.", "r²SCAN relaxation, 9 runs (91 atoms): 8 to 13 s each on one H200.", "r²SCAN climbing-image elastic band in the DFT code, 4 runs (91 atoms): 20 to 54 s each on one H100.", "r²SCAN climbing-image elastic band in the DFT code, 8 runs (91 atoms): 20 to 40 s each on one H200.", "r²SCAN single point, with a search for lower electronic states, in the DFT code, 5 runs (91 atoms): 28 to 35 s each on one H100.", "r²SCAN single point, with a search for lower electronic states, in the DFT code, 10 runs (91 atoms): 23 to 36 s each on one H200.", "PBEsol single point, with a search for lower electronic states, in the DFT code, 2 runs (91 atoms): 15 to 21 s each on one H100.", "RPBE single point, with a search for lower electronic states, in the DFT code (91 atoms): 18 s on one H100."]}